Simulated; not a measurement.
{"formula": "Li2SrCoO4", "space_group": "I-42m", "property": "Bader charges", "method": {"name": "r²SCAN+U (U = 2.3 eV on Co), with Bader's analysis of the density", "program": "our DFT code", "known_error": "In our tests on over 100 crystals, our DFT code's and VASP's mean charges of an element differed by 0.01 e in the median, and by about 0.3 e at most, in perchlorates, where our DFT code's match a calculation with all the electrons."}, "notes": ["A Bader charge is not an oxidation state: in a salt it's usually smaller, and in an alloy it also counts how the atoms share the space.", "Our own script averages the atoms' charges, and gives any maximum of the density on a bond between two like atoms of a non-metal or metalloid to those atoms.", "The remaining notes are on the crystal's structure and ground state.", "In our tests on oxides, the gap in r²SCAN with a U missed measured ones by 0.5 eV on average, and was about as often too wide as too narrow.", "r²SCAN+U can choose the wrong magnetic order, or give one to a crystal that really has none."], "values": {"mean_charges_e": {"Li": 0.89, "Sr": 1.6, "Co": 1.74, "O": -1.28}, "mean_basin_volumes_Å3": {"Li": 3.2, "Sr": 16.2, "Co": 8.5, "O": 15.7}}, "structure": {"cell": {"a": 5.287, "c": 6.725}, "sites": [["Li", "4d", 0, 0.5, 0.25], ["Sr", "2a", 0, 0, 0], ["Co", "2b", 0, 0, 0.5], ["O", "8i", 0.1958, 0.1958, 0.3442]], "relaxed_in": "r²SCAN+U (U = 2.3 eV on Co)", "starting_structure": "a calculated one from the Alexandria database"}, "ground_state": {"method": "r²SCAN+U", "program": "our DFT code", "energy_above_hull_meV_per_atom": 38, "magnetic_order": "ferromagnetic"}, "run_times": {"this_property": ["Our DFT code, r²SCAN+U single point with Bader charges (8 atoms, 8×8×8 k-mesh, spin-polarised): 49 s on 4 vCPUs (Intel Xeon)."]}}